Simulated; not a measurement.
{"formula": "Ta2WTe6", "space_group": "C2/m", "property": "orbital make-up of the electronic states", "method": {"name": "r²SCAN+rVV10, with Löwdin's projections of the states", "program": "our DFT code", "known_error": "In our tests on 61 crystals, our DFT code and VASP agreed within 0.05 eV on a centre and 1 point on a share nine times in ten, but another choice of orbitals often changes a share by 10 to 60% of itself, and typically moves a centre by 0.1 eV, or by 0.3 for an early metal's d and 0.7 for a metal's p."}, "notes": ["Our DFT code projects the states on free atoms' orbitals, made orthogonal by Löwdin's method, and our own script averages over energy, so counts and shares are approximate.", "A shell's centre is the mean energy of the middle 80% of its filled states, over all its element's atoms, and its marks are the means around their 10% and 90% points. Its count includes its share of the bonds, so a formally empty shell has one too.", "Energies are from the Fermi level, and states are counted down to −17 eV. A shell may have gaps between its marks, so its centre is a mean and needn't be a level. Weight in a distant band can pull a mark far out, and the centre too.", "Densities of states are of both spins, and are converged to about 5%, except beside narrow peaks and in dips. Those at the Fermi level are averaged over about 0.1 eV, so beside a steep edge they take in its tail.", "The rest of the states lies in shells that aren't named, such as most elements' outer s, or in no orbital, as between the atoms. Most metals' empty p shells aren't projected on, so their neighbours' counts and shares take in part of that weight.", "These states are calculated without spin–orbit coupling, which would split Ta 5d, Te 5p and W 5d."], "structure": {"cell": {"a": 14.983, "b": 3.655, "c": 9.497, "beta": 113.43}, "sites": [["Ta", "4i", 0.3653, 0, 0.7135], ["W", "2a", 0, 0, 0], ["Te", "4i", 0.004, 0, 0.3029], ["Te", "4i", 0.292, 0, 0.3794], ["Te", "4i", 0.3561, 0, 0.9857]], "relaxed_in": "r²SCAN+rVV10", "starting_structure": "a calculated one, made by putting other elements into a structure from the Materials Project or the Crystallography Open Database and relaxing it with the learned potential PET-OMat"}, "values": {"filled_shells": {"Ta 5d": {"electrons_per_atom": 4.1, "centre_eV": -2.74, "lower_mark_eV": null, "upper_mark_eV": -0.7}, "W 5d": {"electrons_per_atom": 5.2, "centre_eV": -2.49, "lower_mark_eV": -6.3, "upper_mark_eV": -0.6}, "Te 5s": {"electrons_per_atom": 1.8, "centre_eV": -11.55, "lower_mark_eV": -12.7, "upper_mark_eV": -7.2}, "Te 5p": {"electrons_per_atom": 4.2, "centre_eV": -3.29, "lower_mark_eV": -5.5, "upper_mark_eV": -1.1}}, "states_at_the_fermi_level_per_eV_per_atom": 0.24, "mean_states_per_eV_per_atom_in_ranges_from_the_fermi_level": {"−1.5 to 0 eV": 0.58, "−0.3 to 0 eV": 0.33, "0 to 0.3 eV": 0.26, "0 to 1.5 eV": 0.39}, "shares_at_the_fermi_level_percent": {"Te 5p": 48, "Ta 5d": 27, "W 5d": 20, "Te 5s": 2, "the rest": 3}, "states_at_the_fermi_level_per_eV_per_atom_of_its_element": {"Ta 5d": 0.3, "W 5d": 0.43, "Te 5s": 0.007, "Te 5p": 0.18}}, "ground_state": {"method": "r²SCAN+rVV10", "program": "our DFT code", "energy_above_hull_meV_per_atom": 31, "magnetic_order": "none"}, "notes_on_the_results": {"notes": ["Part of Ta 5d lies far down, among the s bands, which pull its lower mark down to −7.5 eV, so that isn't given as a value.", "Within 1.5 eV of the Fermi level the density of states, per eV and atom and averaged over about 0.1 eV, is highest (0.93) at −1.05 eV. Within 1.5 eV of the Fermi level it is lowest (0.21) at +0.05 eV."]}, "run_times": {"this_property": ["Our DFT code, r²SCAN+rVV10 single point with density of states (9 atoms, 400 k-points, 2,888-point k-mesh for the density of states): 71 s on 16 vCPUs (AMD EPYC)."]}}